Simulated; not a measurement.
{"formula": "Pd8P2S", "space_group": "C2/m", "property": "Bader charges", "method": {"name": "r²SCAN, with Bader's analysis of the density", "program": "our DFT code", "known_error": "In our tests on over 100 crystals, our DFT code's and VASP's mean charges of an element differed by 0.01 e in the median, and by about 0.3 e at most, in perchlorates, where our DFT code's match a calculation with all the electrons."}, "notes": ["Sites are numbered by element in the order of the structure's list, and are given only where an element's atoms differ by 0.05 e or more.", "A Bader charge is not an oxidation state: in a salt it's usually smaller, and in an alloy it also counts how the atoms share the space.", "Our own script averages the atoms' charges, and gives any maximum of the density on a bond between two like atoms of a non-metal or metalloid to those atoms.", "Electrons between the atoms, as in an electride, count as an atom's unless the density has a maximum there."], "structure": {"cell": {"a": 15.086, "b": 3.966, "c": 5.792, "beta": 110.58}, "sites": [["Pd", "4i", 0.0889, 0, 0.4566], ["Pd", "4i", 0.1817, 0, 0.9714], ["Pd", "4i", 0.2982, 0, 0.6703], ["Pd", "4i", 0.4573, 0, 0.1961], ["P", "4i", 0.3248, 0, 0.3096], ["S", "2a", 0, 0, 0]], "relaxed_in": "r²SCAN", "starting_structure": "a calculated one from the Alexandria database"}, "values": {"mean_charges_e": {"Pd": 0.03, "P": 0.1, "S": -0.46}, "charges_of_unlike_sites_e": {"Pd1": 0.03, "Pd2": 0.02, "Pd3": 0.01, "Pd4": 0.07}, "mean_basin_volumes_Å3": {"Pd": 15.3, "P": 12.2, "S": 15.4}}, "ground_state": {"method": "r²SCAN", "program": "our DFT code", "energy_above_hull_meV_per_atom": 97, "magnetic_order": "none"}, "run_times": {"this_property": ["Our DFT code, r²SCAN single point with Bader charges (11 atoms, 560 k-points): 11 s on 16 vCPUs (AMD EPYC)."]}}